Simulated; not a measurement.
{"title": "Selective deposition: binding and first reactions of RuCp₂ [bis(cyclopentadienyl)ruthenium] on a disordered RuO₂ layer on Ru(0001), with 3.8 OH per nm² (a model of ruthenium's native oxide)", "notation": "A star marks what is bound to the surface. Cp is cyclopentadienyl.", "series": [{"series": "Selective deposition: RuCp₂ [bis(cyclopentadienyl)ruthenium] on each surface", "what_changes": "the surface"}, {"series": "Selective deposition: each precursor on a disordered RuO₂ layer on Ru(0001), with 3.8 OH per nm² (a model of ruthenium's native oxide)", "what_changes": "the precursor"}], "method": {"slab": "The slab has 3 atomic layers of the metal, of which the lowest is held at the bulk's places, under 16 formula units of RuO₂ that a learned potential cooled from 1400 K. r²SCAN+rVV10 chose the places of three split water molecules, and then relaxed shaken forms and the potential's annealed ones, until 60 further shakes gained under 0.02 eV. For this record DFT relaxed all but the 25 held atoms of the slab's 132 (Ru₉₁H₆O₃₅), in a periodic cell of 13.49 by 13.49 Å at 120° (1.57 nm²) that is 30 Å high.", "dft": "Plane-wave PAW DFT, with a cutoff of 540 eV (around which the plane waves fade out), the single k-point (0.25, 0.25), Gaussian smearing of 0.2 eV and a dipole correction. Each gas is one molecule in a box, at the same cutoff. Structures were converged on r²SCAN+rVV10's own forces, to 0.03 eV/Å unless a doubt says otherwise, by our optimiser, in which a learned potential only chooses the next point. Each energy is then a single point with a search for lower electronic states, magnetic ones included. The values in optB88-vdW, rev-vdW-DF2 and RPBE are such single points on r²SCAN+rVV10's structures, and not those methods' own minima or saddles. RPBE has no dispersion term, so can put a state that dispersion binds, as it does a large adsorbed molecule, far too high.", "search_for_poses": "Poses of the whole molecule were proposed by the learned potential PET-MAD-S 1.6.0, the learned potential PET-OMat-S 1.0.0 and another learned potential, from 320 starts and by brief heating. DFT relaxed 7 of the lowest. The bound state is the lowest that stayed whole, of those and of the reactions' own starts, and a lower one may exist.", "search_for_reactions": "The sorts of reaction were chosen by rule, from the molecule's groups and the face's sites. Each was searched with the potential PET-MAD (PET-MAD-S 1.6, learned from r²SCAN without spin), with D3(BJ) added, from many docked starts at a few sites of each kind and from the lowest poses, by climbing from half-made bonds and by driving them. DFT followed the likeliest paths of the likeliest sorts, going by their tops and by how firmly their products are held. A product is its own path's, and a lower one may lie at another site. A saddle has a negative curvature in DFT, and was followed down on both sides. No barrier was searched for between the gas, the bound state and a path's own start. A lower path, or another reaction altogether, may exist.", "warnings": "The optimiser's points go through the program's interface for dynamics, which can warn of a trajectory's energy whenever the search jumps to an unrelated structure. A real change of electronic state at a given structure shows against its single point, and is then listed as a doubt.", "states": "All of these are r²SCAN+rVV10's, unless a key names another method. An atom's number is its place in the cell, and a bonded neighbour is any atom within about 1.3 times the sum of the covalent radii, which at a saddle can be a mere contact. Energies count from the surface before the step, with any arriving gas far away. An imaginary wavenumber is from DFT's curvature along a direction that the optimiser's model gave, so its size is a lower limit. Atoms' moments are Hirshfeld's. Where a molecule has no bound empty level, its LUMO is a state of its box. A d band's centre is taken from 10 eV below the Fermi level to 5 eV above. The dipole is the whole cell's, and is positive where its positive end is on top. Lists of vibrations hold the other atoms still, and so can give a smaller imaginary one. Positions are those of the molecule and the atoms that hold it, with the vacuum along +z."}, "known_errors": ["This method's transition states missed our check against measurements: r²SCAN+rVV10 put 18 of 19, mostly of small molecules on silicon and metals, lower against the gas than experiments do, and was off by 0.38 eV on average (76% of their mean size, or 3.7 decades in a rate at 250 °C), and rev-vdW-DF2 by 0.30 eV (59%). A second check judged r²SCAN+rVV10's mean errors by pass marks that we fixed beforehand. Its measurements are mostly of small molecules, and its desorptions mostly of weakly bound ones, near 200 K. The 55 free-energy barriers to desorption from metals were 22% off, mostly too high, which passes, but is no better than guessing one value for all (rev-vdW-DF2 was 30% off, mostly too low, and misses). Without Au and Ag r²SCAN+rVV10's error is 32%, which would miss. The 31 on bare oxides and graphite were 18% off, which passes (rev-vdW-DF2 was 29% off, and misses). The 20 prefactors of desorption were 1.5 decades off, mostly too high, which only just passes, but is no better than guessing one value for all. The 16 free-energy barriers to a first reaction on metals were 26% off, mostly too low, which misses (rev-vdW-DF2 was 26% off, mostly too low, and misses). The 14 free-energy barriers to a layer's decomposition on metals were 51% off, mostly too high, which misses, and is no better than guessing one value for all (rev-vdW-DF2 was 50% off, and misses). The worst was four times too high, in a perfect layer that left its fragments no free site, and 3 more layers gave no value. The 10 chances that a precursor reacts at a collision were 4.2 decades off, too high in 8, which misses, and is no better than guessing one value for all (rev-vdW-DF2 was 4.0 decades off, too high in 8, and misses). About half of those references are our estimates from the dose that saturates a face, whereas the calculation is for its best site. The 12 chances that H₂ or CH₄ reacts at a collision with a metal were 1.6 decades off, too high in 12, which passes (rev-vdW-DF2 was 1.0 decades off, too high in 10, and passes). The 43 full layers' densities were 27% off, which misses. On metals the outcome was right for 42 of 43 molecules that react on heating, and 18 of 27 that leave whole, which misses. Another 5 of its slowest cases hadn't ended. No rate was checked for a precursor of Mo, Ru or Hf, on a native oxide, or for any precursor on a layer.", "In r²SCAN+rVV10, 39 bound states moved by 0.02 eV on average (1% of the binding), and by 0.2 eV at most. The tops of 34 fastest reactions moved by 0.11 eV (11% of the barrier): four were lower by 0.1 to 0.5 eV, and three were higher, the worst by 0.8 and 1.2 eV. Once a slower reaction's top fell by 0.5 eV, which made it the fastest. Both searches share their potentials and their rules for sites, so they can miss the same path.", "Outside the rates, energies are electronic ones, extrapolated to no smearing, with no zero-point, thermal or entropy terms and no spin–orbit coupling. They hold for this slab and coverage, and the slab's size wasn't varied for this case.", "The face is one ideal slab, without steps, defects or impurities other than any that its description names, and it carries one such molecule in each cell.", "These are calculated steps on ideal slabs, and no forecast of whether or where a film grows, even where the methods agree. A rule that we built on such steps called 22 of 50 published cases of selective deposition rightly (44%), where always saying “no selectivity” gets 25."], "binding": {"value": {"quantity": "adsorption energy, which is negative where it binds. With its sign turned it's the barrier to desorption, if none lies in the way of adsorption", "eV": {"r²SCAN+rVV10": -1.12, "optB88-vdW": -1.12, "rev-vdW-DF2": -0.9, "RPBE": 0.41}, "agreement": "The slab's 3 methods with dispersion agree on the sign, and span 0.22 eV, or 20% of r²SCAN+rVV10's value. RPBE, without dispersion, has the opposite sign to r²SCAN+rVV10."}, "relaxed_poses_above_the_lowest_in_r²SCAN+rVV10_eV": "0.00, 0.09, 0.14, 0.24, 0.24, 0.25, 0.35. These are the relaxations' own energies, before any search for a lower magnetic state.", "held_by": "no bond or hydrogen bond, going by distances", "shortest_distances_Å": {"its Ru to the face's H": 2.52}, "states": {"the surface alone": {"bonded_neighbours_Å": {"Ru76": "O122 1.88, O101 1.96, O104 2.01, O95 2.10, Ru65 2.64", "H126": "O123 0.97"}, "bader_charges_e": {"Ru76": 1.17, "H126": 0.59}, "moments_muB": {"cell": -3.83, "Ru76": -0.68, "H126": 0.0}, "work_function_eV": 5.54, "d_band_centres_from_the_fermi_level_eV": {"Ru76": -1.56}, "cell's_moment_by_method_muB": {"r²SCAN+rVV10": 3.8, "rev-vdW-DF2": 0.0, "optB88-vdW": 0.0, "RPBE": 0.4}, "dipole_e_Å": -0.24}, "the free molecule": {"bonded_neighbours_Å": {"Ru133": "10 C at 2.18 to 2.18", "H149": "C144 1.08"}, "bader_charges_e": {"Ru133": 0.66, "H149": 0.04}, "homo_lumo_gap_eV": {"r²SCAN+rVV10": 4.29}}, "the bound molecule": {"bonded_neighbours_Å": {"Ru76": "O122 1.89, O101 1.96, O104 2.01, O95 2.11, Ru65 2.64", "H126": "O123 0.98", "Ru133": "10 C at 2.18 to 2.20", "H149": "C144 1.08"}, "bader_charges_e": {"Ru76": 1.16, "H126": 0.59, "Ru133": 0.66, "H149": 0.06, "sum over the atoms from the gas": 0.14}, "moments_muB": {"cell": -3.96, "Ru76": -0.68, "H126": 0.0, "Ru133": 0.0, "H149": 0.0}, "work_function_eV": 4.94, "dipole_e_Å": 0.28}}, "vibrations": {"method": "r²SCAN+rVV10, harmonic, with imaginary wavenumbers written as negative", "moving_atoms": "C10H10Ru", "zero_point_energy_less_the_reactants_eV": 0.03, "wavenumbers_per_cm": [3239, 3239, 3231, 3230, 3220, 3220, 3203, 3198, 3179, 3178, 1439, 1436, 1431, 1423, 1382, 1375, 1363, 1354, 1283, 1268, 1120, 1115, 1084, 1073, 1067, 1061, 1028, 1013, 1010, 1003, 937, 918, 906, 897, 872, 852, 851, 845, 840, 834, 826, 824, 818, 811, 617, 613, 594, 591, 443, 442, 398, 392, 383, 335, 170, 156, 93, 80, 72, 55, 40, 33, 20]}, "positions_Å": "Ru65 1.25 10.03 10.15; Ru76 1.68 9.38 12.67; O95 2.61 10.77 11.39; O101 1.29 7.83 13.82; O104 2.97 7.97 12.06; O122 0.76 10.57 13.81; O123 4.28 7.03 14.31; H126 4.22 7.20 15.27; Ru133 3.63 8.74 17.18; C134 3.31 6.57 17.31; C135 2.08 7.22 16.95; C136 1.72 8.10 18.01; C137 2.72 8.01 19.02; C138 3.70 7.07 18.59; H139 3.83 5.81 16.75; H140 1.51 7.11 16.03; H141 0.85 8.73 18.03; H142 2.74 8.56 19.95; H143 4.59 6.77 19.13; C144 4.11 9.85 15.37; C145 5.33 9.39 15.97; C146 5.43 9.99 17.26; C147 4.27 10.80 17.46; C148 3.45 10.72 16.29; H149 3.78 9.59 14.37; H150 6.06 8.73 15.52; H151 6.24 9.85 17.96; H152 4.05 11.38 18.34; H153 2.52 11.23 16.13"}, "notes_on_the_binding": ["In optB88-vdW the atoms' moments differ much from r²SCAN+rVV10's in the surface alone and the bound molecule.", "In rev-vdW-DF2 the atoms' moments differ much from r²SCAN+rVV10's in the surface alone and the bound molecule.", "In RPBE the atoms' moments differ much from r²SCAN+rVV10's in the surface alone and the bound molecule."], "reactions": [{"sort": "exchange of its C₅H₅ with the face's O–H", "equation": "O–H* + RuCp₂ → O–Ru(C₅H₅)* + CpH", "reacting_bonds": {"where_the_path's_search_began": "at an OH bonded to two Ru, with that group's own hydrogen", "bonds_to_form": ["H131–C144", "Ru133–O130"], "bonds_to_break": ["O130–H131"], "bonds_free_to_break_or_stay": ["Ru133–C144", "Ru133–C145", "Ru133–C146", "Ru133–C147", "Ru133–C148"]}, "outcome": "One saddle was found on the path. The product has a lower form, which a learned potential found and DFT relaxed, and the way to it wasn't calculated.", "values": [{"quantity": "barrier, from the bound molecule to the highest saddle", "eV": {"r²SCAN+rVV10": 1.62, "optB88-vdW": 1.44, "rev-vdW-DF2": 1.54, "RPBE": 1.93}, "agreement": "The slab's 3 methods with dispersion span 0.18 eV, or 11% of r²SCAN+rVV10's value."}, {"quantity": "energy of the highest saddle, from the reactants apart", "eV": {"r²SCAN+rVV10": 0.51, "optB88-vdW": 0.32, "rev-vdW-DF2": 0.64, "RPBE": 2.34}, "agreement": "The slab's 3 methods with dispersion agree on the sign, and span 0.32 eV, or 63% of r²SCAN+rVV10's value. RPBE, without dispersion, has the same sign as r²SCAN+rVV10."}, {"quantity": "reaction energy with all the products on the surface, from the reactants apart", "eV": {"r²SCAN+rVV10": -0.55, "optB88-vdW": -0.7, "rev-vdW-DF2": -0.36, "RPBE": 1.44}, "agreement": "The slab's 3 methods with dispersion agree on the sign, and span 0.34 eV, or 62% of r²SCAN+rVV10's value. RPBE, without dispersion, has the opposite sign to r²SCAN+rVV10."}, {"quantity": "reaction energy with the by-product in the gas, from the reactants apart", "eV": {"r²SCAN+rVV10": 0.92, "optB88-vdW": 0.66, "rev-vdW-DF2": 0.93, "RPBE": 1.49}, "agreement": "The slab's 3 methods with dispersion agree on the sign, and span 0.27 eV, or 29% of r²SCAN+rVV10's value. RPBE, without dispersion, has the same sign as r²SCAN+rVV10."}, {"quantity": "the same, with the product in its settled form", "eV": {"r²SCAN+rVV10": 0.48, "optB88-vdW": 0.15, "rev-vdW-DF2": 0.44, "RPBE": 0.96}, "agreement": "The slab's 3 methods with dispersion agree on the sign, and span 0.33 eV, or 69% of r²SCAN+rVV10's value. RPBE, without dispersion, has the same sign as r²SCAN+rVV10."}, {"quantity": "desorption energy of the by-product, which includes the surface's relaxation afterwards, with no barrier searched for", "eV": {"r²SCAN+rVV10": 1.47, "optB88-vdW": 1.36, "rev-vdW-DF2": 1.29, "RPBE": 0.05}, "agreement": "The slab's 3 methods with dispersion agree on the sign, and span 0.18 eV, or 12% of r²SCAN+rVV10's value. RPBE, without dispersion, has the same sign as r²SCAN+rVV10."}], "notes": ["In optB88-vdW the atoms' moments differ much from r²SCAN+rVV10's in the surface before the step, the path's start, the saddle, the path's end, the surface after the step and the settled product.", "In rev-vdW-DF2 the atoms' moments differ much from r²SCAN+rVV10's in the surface before the step, the path's start, the saddle, the path's end, the surface after the step and the settled product.", "In RPBE the atoms' moments differ much from r²SCAN+rVV10's in the surface before the step, the path's start, the saddle, the path's end, the surface after the step and the settled product."], "states": [{"state": "the path's start", "is": "a minimum", "energy_eV": -0.92, "lengths_Å": {"H131–C144": 2.41, "Ru133–O130": 3.37, "O130–H131": 0.98, "Ru133–C144": 2.2, "Ru133–C145": 2.2, "Ru133–C146": 2.19, "Ru133–C147": 2.17, "Ru133–C148": 2.17}, "bonded_neighbours_Å": {"O130": "H131 0.98, Ru118 2.02, Ru94 2.08", "H131": "O130 0.98", "Ru133": "10 C at 2.17 to 2.20", "C144": "H149 1.08, C148 1.43, C145 1.43, Ru133 2.20", "C145": "H150 1.08, C146 1.43, C144 1.43, Ru133 2.20", "C146": "H151 1.08, C145 1.43, C147 1.43, Ru133 2.19", "C147": "H152 1.08, C146 1.43, C148 1.43, Ru133 2.17", "C148": "H153 1.08, C144 1.43, C147 1.43, Ru133 2.17"}, "bader_charges_e": {"O130": -1.1, "H131": 0.58, "Ru133": 0.67, "C144": -0.12, "C145": -0.13, "C146": -0.11, "C147": -0.11, "C148": -0.12, "sum over the atoms from the gas": 0.2}, "moments_muB": {"cell": -3.88, "O130": -0.01, "H131": 0.0, "Ru133": 0.05, "C144": 0.0, "C145": 0.0, "C146": 0.0, "C147": 0.0, "C148": 0.0}, "work_function_eV": 4.88, "dipole_e_Å": 0.34}, {"state": "the saddle", "is": "a saddle", "energy_eV": 0.51, "lengths_Å": {"H131–C144": 1.34, "Ru133–O130": 2.06, "O130–H131": 1.26, "Ru133–C144": 2.97, "Ru133–C145": 2.93, "Ru133–C146": 2.39, "Ru133–C147": 2.18, "Ru133–C148": 2.46}, "angles_deg": {"O130–H131–C144": 149, "Ru133–C144–H131": 58, "H131–O130–Ru133": 96, "C144–Ru133–O130": 56, "C145–Ru133–O130": 69, "C146–Ru133–O130": 98, "C147–Ru133–O130": 107, "C148–Ru133–O130": 77}, "imaginary_wavenumber_per_cm": 1231, "bonded_neighbours_Å": {"O130": "Ru118 2.05, Ru133 2.06, Ru94 2.14", "H131": "C144 1.34", "Ru133": "O130 2.06, 8 C at 2.14 to 2.46", "C144": "H149 1.09, H131 1.34, C145 1.43, C148 1.47", "C145": "H150 1.08, C146 1.40, C144 1.43", "C146": "H151 1.08, C145 1.40, C147 1.44, Ru133 2.39", "C147": "H152 1.08, C148 1.41, C146 1.44, Ru133 2.18", "C148": "H153 1.08, C147 1.41, C144 1.47, Ru133 2.46"}, "bader_charges_e": {"O130": -1.01, "H131": 0.4, "Ru133": 0.87, "C144": -0.15, "C145": -0.03, "C146": -0.13, "C147": -0.12, "C148": -0.12}, "moments_muB": {"cell": -4.02, "O130": -0.02, "H131": 0.0, "Ru133": -0.16, "C144": 0.0, "C145": -0.02, "C146": 0.0, "C147": 0.0, "C148": -0.01}, "work_function_eV": 4.6, "dipole_e_Å": 0.58}, {"state": "the path's end", "is": "a minimum", "energy_eV": -0.55, "lengths_Å": {"H131–C144": 1.09, "Ru133–O130": 2.04, "O130–H131": 2.27, "Ru133–C144": 2.76, "Ru133–C145": 2.27, "Ru133–C146": 2.16, "Ru133–C147": 2.17, "Ru133–C148": 2.27}, "bonded_neighbours_Å": {"O130": "Ru118 1.96, Ru94 2.02, Ru133 2.04", "H131": "C144 1.09", "Ru133": "O130 2.04, 9 C at 2.16 to 2.27", "C144": "H131 1.09, H149 1.10, C148 1.51, C145 1.51", "C145": "H150 1.08, C146 1.41, C144 1.51, Ru133 2.27", "C146": "H151 1.08, C145 1.41, C147 1.44, Ru133 2.16", "C147": "H152 1.08, C148 1.40, C146 1.44, Ru133 2.17", "C148": "H153 1.08, C147 1.40, C144 1.51, Ru133 2.27"}, "bader_charges_e": {"O130": -0.94, "H131": 0.05, "Ru133": 0.92, "C144": 0.07, "C145": -0.1, "C146": -0.11, "C147": -0.1, "C148": -0.09}, "moments_muB": {"cell": -3.32, "O130": 0.06, "H131": 0.0, "Ru133": 0.0, "C144": 0.0, "C145": 0.0, "C146": 0.0, "C147": 0.0, "C148": 0.0}, "work_function_eV": 4.33, "dipole_e_Å": 0.82}, {"state": "the surface after the step", "is": "a minimum", "lengths_Å": {"Ru133–O130": 1.96}, "bonded_neighbours_Å": {"O130": "Ru133 1.96, Ru94 2.02, Ru118 2.03", "Ru133": "O130 1.96, O110 2.00, C134 2.15, C137 2.15, C135 2.15, C138 2.17, C136 2.18"}, "bader_charges_e": {"O130": -0.93, "Ru133": 1.0}, "moments_muB": {"cell": -2.66, "O130": 0.11, "Ru133": 0.27}, "work_function_eV": 4.84, "cell's_moment_by_method_muB": {"r²SCAN+rVV10": 2.7, "rev-vdW-DF2": 0.0, "optB88-vdW": 0.0, "RPBE": 0.4}, "dipole_e_Å": 0.38, "other_bonds_since_the_reactants": "O110–Ru133 formed"}, {"state": "the leaving gas", "is": "a molecule of C₅H₆", "lengths_Å": {"H131–C144": 1.1}, "bonded_neighbours_Å": {"H131": "C144 1.10", "C144": "H131 1.10, H149 1.10, C145 1.50, C148 1.50", "C145": "H150 1.08, C146 1.35, C144 1.50", "C146": "H151 1.08, C145 1.35, C147 1.46", "C147": "H152 1.08, C148 1.35, C146 1.46", "C148": "H153 1.08, C147 1.35, C144 1.50"}, "bader_charges_e": {"H131": 0.03, "C144": 0.02, "C145": -0.05, "C146": -0.04, "C147": -0.04, "C148": -0.05}, "homo_lumo_gap_eV": {"r²SCAN+rVV10": 4.15}}, {"state": "the settled product", "bonded_neighbours_Å": {"O130": "Ru133 2.01, Ru118 2.01, Ru94 2.06", "Ru133": "O130 2.01, O98 2.03, O110 2.07, C135 2.16, C136 2.16, C134 2.18, C137 2.19, C138 2.22"}, "bader_charges_e": {"O130": -0.86, "Ru133": 1.17}, "moments_muB": {"cell": -3.35, "O130": 0.01, "Ru133": 0.01}, "work_function_eV": 4.77, "dipole_e_Å": 0.44}], "vibrations_at_its_top": {"method": "r²SCAN+rVV10, harmonic, with imaginary wavenumbers written as negative", "moving_atoms": "C10H11ORu", "zero_point_energy_less_the_reactants_eV": -0.13, "wavenumbers_per_cm": [3241, 3233, 3225, 3223, 3213, 3210, 3207, 3201, 3188, 3134, 1461, 1443, 1434, 1426, 1421, 1387, 1373, 1366, 1328, 1280, 1271, 1178, 1122, 1110, 1080, 1070, 1063, 1061, 1016, 1011, 1008, 970, 946, 932, 920, 914, 871, 865, 857, 841, 838, 834, 827, 824, 810, 776, 693, 613, 590, 583, 548, 467, 428, 404, 373, 362, 313, 223, 199, 184, 125, 103, 90, 81, 70, 56, 37, 28, -1236]}, "positions_Å": {"the saddle": "Ru94 13.27 -0.30 12.37; Ru118 12.05 2.08 13.85; O130 12.67 0.19 14.37; H131 11.73 -0.61 14.60; Ru133 13.56 0.02 16.21; C134 15.31 1.16 15.64; C135 15.70 -0.11 16.17; C136 15.27 -0.16 17.53; C137 14.58 1.05 17.83; C138 14.61 1.87 16.66; H139 15.46 1.51 14.63; H140 16.25 -0.88 15.64; H141 15.41 -0.99 18.21; H142 14.11 1.30 18.77; H143 14.18 2.85 16.55; C144 11.18 -1.55 15.38; C145 10.71 -0.64 16.38; C146 11.61 -0.61 17.45; C147 12.60 -1.63 17.25; C148 12.41 -2.13 15.94; H149 10.55 -2.09 14.68; H150 9.84 -0.02 16.28; H151 11.48 -0.03 18.36; H152 13.25 -2.04 18.00; H153 12.97 -2.95 15.50", "the surface after the step": "Ru94 13.18 -0.35 12.43; O110 13.75 2.94 14.02; Ru118 12.04 2.11 13.83; O130 13.05 0.41 14.30; Ru133 14.26 1.54 15.35; C134 16.18 1.91 16.24; C135 15.92 0.49 16.23; C136 14.77 0.24 17.03; C137 14.28 1.50 17.50; C138 15.18 2.53 17.05; H139 16.98 2.42 15.73; H140 16.50 -0.25 15.70; H141 14.29 -0.71 17.16; H142 13.39 1.65 18.09; H143 15.08 3.58 17.25"}}, {"sort": "scission of its Ru–C₅H₅ bond", "equation": "RuCp₂ → Ru(C₅H₅)* + C₅H₅*", "reacting_bonds": {"where_the_path's_search_began": "with the molecule's Ru brought to an O atom bonded to two Ru, and its C to a Ru atom bonded to four O and two Ru", "bonds_to_break": ["Ru133–C144", "Ru133–C145", "Ru133–C146", "Ru133–C147", "Ru133–C148"], "pairs_that_the_search_drew_together": ["Ru133–O116", "C144–Ru109"]}, "outcome": "Two saddles were found on the path. The product has a lower form, which a learned potential found and DFT relaxed, and the way to it wasn't calculated. The reaction energy is that form's.", "doubts": ["Some of these results are doubtful; see the notes after them."], "values": [{"quantity": "barrier, from the bound molecule to the highest saddle", "eV": {"r²SCAN+rVV10": 1.58, "optB88-vdW": 1.47, "rev-vdW-DF2": 1.65, "RPBE": 1.84}, "agreement": "The slab's 3 methods with dispersion span 0.18 eV, or 11% of r²SCAN+rVV10's value."}, {"quantity": "energy of the highest saddle, from the reactants apart", "eV": {"r²SCAN+rVV10": 0.47, "optB88-vdW": 0.35, "rev-vdW-DF2": 0.75, "RPBE": 2.25}, "agreement": "The slab's 3 methods with dispersion agree on the sign, and span 0.40 eV, or 85% of r²SCAN+rVV10's value. RPBE, without dispersion, has the same sign as r²SCAN+rVV10."}, {"quantity": "reaction energy with all the products on the surface, from the reactants apart", "eV": {"r²SCAN+rVV10": -0.86, "optB88-vdW": -0.7, "rev-vdW-DF2": -0.35, "RPBE": 2.05}, "agreement": "The slab's 3 methods with dispersion agree on the sign, and span 0.51 eV, or 59% of r²SCAN+rVV10's value. RPBE, without dispersion, has the opposite sign to r²SCAN+rVV10."}], "notes": ["In optB88-vdW the atoms' moments differ much from r²SCAN+rVV10's in the surface before the step, the path's start, saddle 1, saddle 2, the path's end and the settled product.", "In rev-vdW-DF2 the atoms' moments differ much from r²SCAN+rVV10's in the surface before the step, the path's start, saddle 1, saddle 2, the path's end and the settled product.", "In RPBE the atoms' moments differ much from r²SCAN+rVV10's in the surface before the step, the path's start, saddle 1, saddle 2, the path's end and the settled product."], "states": [{"state": "saddle 2", "is": "a saddle", "energy_eV": 0.47, "lengths_Å": {"Ru133–C144": 4.0, "Ru133–C145": 3.28, "Ru133–C146": 4.09, "Ru133–C147": 5.05, "Ru133–C148": 5.0, "Ru133–O116": 2.05, "C144–Ru109": 3.69}, "imaginary_wavenumber_per_cm": 44, "bonded_neighbours_Å": {"Ru109": "O114 1.92, O119 1.95, O78 2.02, O84 2.07, Ru75 2.55, Ru74 2.76, Ru69 2.80", "O116": "Ru103 2.00, Ru100 2.01, Ru133 2.05", "Ru133": "O116 2.05, O124 2.05, C134 2.10, C135 2.11, C137 2.14, C138 2.15, C136 2.18", "C144": "H149 1.08, C148 1.38, C145 1.43", "C145": "H150 1.08, C146 1.42, C144 1.43", "C146": "H151 1.08, C147 1.39, C145 1.42", "C147": "H152 1.08, C146 1.39, C148 1.45", "C148": "H153 1.08, C144 1.38, C147 1.45"}, "bader_charges_e": {"Ru109": 1.16, "O116": -0.95, "Ru133": 1.02, "C144": -0.06, "C145": -0.07, "C146": -0.09, "C147": -0.05, "C148": -0.06, "sum over the atoms from the gas": 0.8}, "moments_muB": {"cell": -3.83, "Ru109": 0.03, "O116": -0.02, "Ru133": -0.27, "C144": -0.03, "C145": -0.28, "C146": 0.02, "C147": -0.22, "C148": -0.14}, "work_function_eV": 4.64, "dipole_e_Å": 0.55, "other_bonds_since_the_reactants": "O124–Ru133 formed"}, {"state": "the settled product", "bonded_neighbours_Å": {"Ru109": "O114 1.92, O119 1.95, O78 2.01, O84 2.09, Ru75 2.53, Ru74 2.77, Ru69 2.79", "O116": "Ru103 1.98, Ru100 2.01, Ru133 2.06", "Ru133": "O116 2.06, O124 2.06, O108 2.07, C134 2.12, C138 2.16, C135 2.18, C137 2.22, C136 2.24", "C144": "H149 1.09, C148 1.45, C145 1.47, Ru76 2.21", "C145": "H150 1.08, C146 1.36, C144 1.47", "C146": "H151 1.08, C145 1.36, C147 1.44", "C147": "H152 1.08, C148 1.37, C146 1.44", "C148": "H153 1.08, C147 1.37, C144 1.45"}, "bader_charges_e": {"Ru109": 1.14, "O116": -0.88, "Ru133": 1.16, "C144": -0.15, "C145": -0.01, "C146": -0.04, "C147": -0.04, "C148": -0.08}, "moments_muB": {"cell": -1.26, "Ru109": 0.04, "O116": 0.0, "Ru133": 0.02, "C144": 0.0, "C145": 0.0, "C146": 0.0, "C147": 0.01, "C148": 0.0}, "work_function_eV": 4.48, "dipole_e_Å": 0.68}], "notes_on_the_results": {"doubts": ["Another proposed path, which might be lower, came to nothing in DFT. The path has a hump, at which no saddle was found.", "At saddle 2 none of the step's own bonds is clearly forming or breaking: each is either well beyond a bond's length or little changed by the unstable mode, in which Ru133 moves most. So it's either a very loose saddle or that of another motion on the way, such as a group's turning. Values that rest on it are this path's, and a better path may lie lower.", "The single point of saddle 1 has a force of 0.14 eV/Å, where the run that made its structure had 0.03."]}}, {"sort": "scission of one of its C–H bonds", "equation": "RuCp₂ → C₁₀H₉Ru* + H*, by C–H scission", "outcome": "All the structures that it had calculated, on any proposed path, were then linked to their near neighbours. The top that is given is the highest structure on the lowest such chain from the whole molecule to a product of this sort, perhaps at another site. That product lies at about -0.7 eV in r²SCAN+rVV10, but the products that are given are the first search's. Any doubts or notes on a saddle or a path are the first search's. The product has a lower form, which a learned potential found and DFT relaxed, and the way to it wasn't calculated. The reaction energy is that form's.", "doubts": ["Its top is the highest structure on the lowest way through all that DFT's search calculated, and may be no true saddle.", "Some of these results are doubtful; see the notes after them."], "values": [{"quantity": "barrier, from the bound molecule to the approximate top", "eV": {"r²SCAN+rVV10": 1.6, "optB88-vdW": 1.73, "rev-vdW-DF2": 1.73, "RPBE": 2.83}, "agreement": "The slab's 3 methods with dispersion span 0.13 eV, or 8% of r²SCAN+rVV10's value."}, {"quantity": "energy of the approximate top, from the reactants apart", "eV": {"r²SCAN+rVV10": 0.48, "optB88-vdW": 0.61, "rev-vdW-DF2": 0.83, "RPBE": 3.25}, "agreement": "The slab's 3 methods with dispersion agree on the sign, and span 0.35 eV, or 73% of r²SCAN+rVV10's value. RPBE, without dispersion, has the same sign as r²SCAN+rVV10."}, {"quantity": "reaction energy with all the products on the surface, from the reactants apart", "eV": {"r²SCAN+rVV10": -0.82, "optB88-vdW": -0.44, "rev-vdW-DF2": -0.19, "RPBE": 2.5}, "agreement": "The slab's 3 methods with dispersion agree on the sign, and span 0.63 eV, or 77% of r²SCAN+rVV10's value. RPBE, without dispersion, has the opposite sign to r²SCAN+rVV10."}], "notes": ["In optB88-vdW the atoms' moments differ much from r²SCAN+rVV10's in the surface before the step, the path's start, the saddle, the path's end, the approximate top and the settled product.", "In rev-vdW-DF2 the atoms' moments differ much from r²SCAN+rVV10's in the surface before the step, the path's start, the saddle, the path's end, the approximate top and the settled product.", "RPBE's values are less sure, since the program warned of the settled product (changed order, unconfirmed state).", "In RPBE the atoms' moments differ much from r²SCAN+rVV10's in the surface before the step, the path's start, the saddle, the path's end, the approximate top and the settled product."], "states": [{"state": "the approximate top", "lengths_Å": {"H153–O78": 1.78, "C148–H153": 1.66, "C148–Ru76": 2.11}, "bonded_neighbours_Å": {"Ru76": "H153 1.63, O122 1.90, O101 1.97, O104 2.06, O95 2.19, C148 2.11, Ru65 2.91", "O78": "Ru94 2.04, Ru109 2.06, Ru70 2.13", "C148": "C147 1.43, C144 1.45, Ru76 2.11, Ru133 2.22", "H153": "Ru76 1.63"}, "bader_charges_e": {"Ru76": 1.25, "O78": -0.93, "C148": -0.21, "H153": 0.17}, "moments_muB": {"cell": -5.49, "Ru76": -0.51, "O78": 0.0, "C148": -0.01, "H153": 0.0}, "work_function_eV": 4.37, "dipole_e_Å": 0.78}, {"state": "the settled product", "bonded_neighbours_Å": {"Ru76": "O101 1.96, O104 1.96, O122 2.08, O95 2.22, C144 2.08, Ru65 2.84", "O122": "H149 0.97, Ru82 1.98, Ru76 2.08", "C144": "C148 1.42, C145 1.45, Ru76 2.08, Ru133 2.24", "H149": "O122 0.97"}, "bader_charges_e": {"Ru76": 1.22, "O122": -1.06, "C144": -0.19, "H149": 0.58}, "moments_muB": {"cell": -3.47, "Ru76": -0.62, "O122": -0.02, "C144": -0.01, "H149": 0.0}, "work_function_eV": 4.3, "dipole_e_Å": 0.84}], "notes_on_the_results": {"doubts": ["The single point of the path's start has a force of 0.26 eV/Å, where the run that made its structure had 0.03."]}}], "rates": {"about": "Rates are by transition-state theory, from each named method's energies on r²SCAN+rVV10's structures, with a value for each temperature. The spread is the range of the methods' logarithms. rev-vdW-DF2 and optB88-vdW are close kin, so their agreement shows little. Gases are ideal, with their translation, rigid rotation, symmetry number and spin. Calculated vibrations are r²SCAN+rVV10's harmonic ones, of the whole molecule and of the surface's light atoms that it engages. A small imaginary one counts as real, and any under 50 cm⁻¹ is raised to that. Estimated vibrations come from a rule of ours, which turns a gas's rigid motions into soft vibrations and is fitted to calculated ones, so their prefactors are only typical ones. On 919 calculated states, most of them outside that fit, it misses the free energy's thermal part by 12% on average (about 13-fold in a rate at 280 °C), and by far more with bulky ligands, so it's shifted to match a like calculated state where there is one. Every site is taken to cover 0.2 nm², to match the calculated one, to ignore its neighbours and to trap each molecule that strikes it while it's empty. Desorption follows from that by detailed balance. “At once” marks a constant over kT/h, about 10¹³ s⁻¹, where this theory fails and no spread is given. A reaction's rate is how fast an unreacted site is converted for good, if that were its only reaction. A product can fall back until its by-product leaves, or until a further step uses it up, which is assumed to take a second. Only the time that a site spends unreacted is counted, so a rate can exceed that step's. The rate includes the wait for a molecule, so it can't exceed the collisions, and methods that all reach that limit may still differ on the barrier. Tunnelling, other conformers and a weakly bound molecule's free gliding are left out, so the spread isn't the whole error. These are single steps on an ideal face, and not rates of growth.", "celsius": [150, 250, 350, 450], "gas_pressure_Pa": 10, "log10_collisions_with_a_site_per_second": [4.2, 4.2, 4.1, 4.1], "the_whole_molecule": {"vibrations": "calculated", "entropy_of_adsorption_J_per_mol_K_at_250_C_and_1_bar": -167, "desorption": {"log10_prefactor_per_second_at_250_C": 16.7, "arrhenius_activation_energy_eV_at_250_C": {"r²SCAN+rVV10": 1.0, "rev-vdW-DF2": 0.78, "optB88-vdW": 1.0}, "log10_rate_constant_per_second": {"r²SCAN+rVV10": [4.8, 7.1, 8.6, 9.7], "rev-vdW-DF2": [7.3, 9.2, 10.3, 11.2], "optB88-vdW": [4.7, 7.0, 8.6, 9.6], "spread": [2.6, 2.2, 1.7, 1.6]}}, "log10_share_of_sites_taken_if_it_did_not_react": {"r²SCAN+rVV10": [-0.6, -2.9, -4.4, -5.6], "rev-vdW-DF2": [-3.1, -5.0, -6.2, -7.1], "optB88-vdW": [-0.6, -2.8, -4.4, -5.5], "spread": [2.5, 2.2, 1.8, 1.6]}}, "reactions": [{"equation": "O–H* + RuCp₂ → O–Ru(C₅H₅)* + CpH", "vibrations": "calculated", "over_its_transition_state_from_the_bound_molecule": {"log10_prefactor_per_second_at_250_C": 13.0, "arrhenius_activation_energy_eV_at_250_C": {"r²SCAN+rVV10": 1.48, "rev-vdW-DF2": 1.4, "optB88-vdW": 1.3}, "log10_rate_constant_per_second": {"r²SCAN+rVV10": [-4.6, -1.3, 1.0, 2.7], "rev-vdW-DF2": [-3.6, -0.4, 1.7, 3.3], "optB88-vdW": [-2.5, 0.5, 2.5, 4.0], "spread": [2.1, 1.8, 1.5, 1.3]}}, "log10_reverse_rate_constant_per_second": {"r²SCAN+rVV10": [2.9, 5.0, 6.5, 7.5], "rev-vdW-DF2": [3.6, 5.6, 6.9, 7.9], "optB88-vdW": [3.3, 5.4, 6.7, 7.8], "spread": [0.7, 0.6, 0.4, 0.4]}, "desorption_of_its_by_product": {"log10_prefactor_per_second_at_250_C": 18.7, "arrhenius_activation_energy_eV_at_250_C": {"r²SCAN+rVV10": 1.34, "rev-vdW-DF2": 1.16, "optB88-vdW": 1.23}, "log10_rate_constant_per_second": {"r²SCAN+rVV10": [2.6, 5.7, 7.8, 9.3], "rev-vdW-DF2": [4.8, 7.5, 9.3, 10.5], "optB88-vdW": [4.0, 6.8, 8.7, 10.0], "spread": [2.2, 1.8, 1.5, 1.2]}}, "log10_chance_that_a_colliding_molecule_reacts_before_it_leaves": {"r²SCAN+rVV10": [-9.8, -8.4, -7.6, -7.0], "rev-vdW-DF2": [-11.0, -9.6, -8.6, -7.9], "optB88-vdW": [-7.3, -6.6, -6.1, -5.7], "spread": [3.7, 3.0, 2.5, 2.2]}, "log10_rate_per_site_per_second_if_it_were_the_only_reaction": {"r²SCAN+rVV10": [-5.7, -4.2, -3.4, -2.9], "rev-vdW-DF2": [-6.7, -5.4, -4.5, -3.8], "optB88-vdW": [-3.2, -2.4, -1.9, -1.6], "spread": [3.5, 3.0, 2.6, 2.2]}}, {"equation": "RuCp₂ → Ru(C₅H₅)* + C₅H₅*", "note": "By r²SCAN+rVV10 at 250 °C its product mostly falls back, so its rate rests on the assumed further step, and would be higher if that is quicker.", "vibrations": "calculated", "over_its_transition_state_from_the_bound_molecule": {"log10_prefactor_per_second_at_250_C": 13.7, "arrhenius_activation_energy_eV_at_250_C": {"r²SCAN+rVV10": 1.53, "rev-vdW-DF2": 1.59, "optB88-vdW": 1.41}, "log10_rate_constant_per_second": {"r²SCAN+rVV10": [-4.5, -1.0, 1.4, 3.1], "rev-vdW-DF2": [-5.2, -1.6, 0.9, 2.6], "optB88-vdW": [-3.1, 0.1, 2.3, 3.9], "spread": [2.1, 1.7, 1.4, 1.3]}}, "log10_reverse_rate_constant_per_second": {"r²SCAN+rVV10": [-0.2, 2.7, 4.6, 6.1], "rev-vdW-DF2": [2.5, 4.9, 6.5, 7.7], "optB88-vdW": [3.1, 5.4, 6.9, 8.0], "spread": [3.3, 2.7, 2.3, 1.9]}, "log10_rate_of_first_reaching_its_product_per_site_per_second": {"r²SCAN+rVV10": [-5.1, -3.9, -3.1, -2.5], "rev-vdW-DF2": [-8.4, -6.6, -5.4, -4.4], "optB88-vdW": [-3.7, -2.7, -2.1, -1.6], "spread": [4.7, 3.9, 3.3, 2.8]}, "log10_rate_per_site_per_second_if_it_were_the_only_reaction": {"r²SCAN+rVV10": [-5.3, -6.5, -7.7, -8.5], "rev-vdW-DF2": [-10.9, -11.5, -11.9, -12.1], "optB88-vdW": [-6.8, -8.1, -9.0, -9.7], "spread": [5.6, 5.0, 4.2, 3.6]}}, {"equation": "RuCp₂ → C₁₀H₉Ru* + H*, by C–H scission", "note": "An approximate top stands in for its transition state, so its rate is rough. By r²SCAN+rVV10 at 250 °C its product mostly falls back, so its rate rests on the assumed further step, and would be higher if that is quicker.", "vibrations": "calculated and estimated", "over_its_transition_state_from_the_bound_molecule": {"log10_prefactor_per_second_at_250_C": 10.9, "log10_rate_constant_per_second": {"r²SCAN+rVV10": [-6.0, -2.8, -0.6, 1.0], "rev-vdW-DF2": [-7.6, -4.0, -1.6, 0.1], "optB88-vdW": [-7.5, -4.0, -1.6, 0.1], "spread": [1.6, 1.2, 1.0, 0.9]}}, "log10_rate_per_site_per_second_if_it_were_the_only_reaction": {"r²SCAN+rVV10": [-6.6, -7.0, -8.1, -8.8], "rev-vdW-DF2": [-12.8, -13.0, -13.2, -13.3], "optB88-vdW": [-10.0, -10.6, -11.2, -11.5], "spread": [6.2, 6.0, 5.1, 4.5]}}]}, "notes_on_the_results": {"doubts": ["This is one patch of 1.6 nm², whose sites differ from each other and from other patches', and it has many forms of much the same energy. Its thickness and oxygen content were set, and not calculated. In r²SCAN+rVV10 some of its Ru have weak moments, which weren't checked against a measurement."]}, "run_times": ["placing of the adsorbate's starts, by geometry alone: 5 s on 4 vCPUs (Intel Xeon).", "relaxations with a learned potential, and not DFT, 2 runs (153 atoms): 2 to 43 s each on one shared H100.", "anneals by molecular dynamics, and relaxations with a learned potential, and not DFT, 4 runs (142 to 153 atoms): 34 to 70 s each on one shared H100.", "search for poses with the learned potential PET-MAD-S 1.6.0 and D3 (153 atoms): 1,267 s on 16 vCPUs (AMD EPYC).", "search for poses with the learned potential PET-OMat-S 1.0.0 and D3 (153 atoms): 958 s on 16 vCPUs (AMD EPYC).", "a run of the DFT code that needed more memory, 87 runs (132 to 153 atoms): 1,040 to 7,485 s each on 16 vCPUs (AMD EPYC, Intel Xeon).", "r²SCAN+rVV10 relaxation, with the learned potential PET-MAD choosing the steps, 10 runs (132 to 153 atoms): 624 to 3,240 s each on 32 vCPUs (AMD EPYC, Intel Xeon).", "r²SCAN+rVV10 single point, with a search for lower electronic states, 23 runs (132 to 153 atoms): 966 to 6,969 s each on 16 vCPUs (AMD EPYC, Intel Xeon).", "r²SCAN+rVV10 relaxation of a molecule in the DFT code, with the learned potential PET-MAD choosing the steps, 2 runs (11 to 21 atoms): 28 to 85 s each on 8 vCPUs (AMD EPYC, Intel Xeon).", "r²SCAN+rVV10 single point of a molecule in the DFT code, with a search for lower electronic states, 2 runs (11 to 21 atoms): 63 to 121 s each on 8 vCPUs (AMD EPYC, Intel Xeon).", "r²SCAN+rVV10 relaxation, with the learned potential PET-MAD choosing the steps, 2 runs (132 to 153 atoms): 1,501 to 1,541 s each on 16 vCPUs (AMD EPYC).", "r²SCAN+rVV10 relaxation, with the learned potential PET-MAD choosing the steps, 5 runs (153 atoms): 79 to 186 s each on one H100.", "search for the step's paths with the learned potential PET-MAD and D3(BJ), 3 runs (153 atoms): 3,232 to 6,621 s each on 32 vCPUs (Intel Xeon).", "r²SCAN+rVV10 search for saddles and their ends in the DFT code, with the learned potential PET-MAD choosing the steps, 9 runs (153 atoms): 3,441 to 31,443 s each on 32 vCPUs (AMD EPYC, Intel Xeon).", "rev-vdW-DF2 single point, with a search for lower electronic states, 6 runs (132 to 153 atoms): 715 to 1,893 s each on 16 vCPUs (AMD EPYC, Intel Xeon).", "optB88-vdW single point, with a search for lower electronic states, 6 runs (132 to 153 atoms): 682 to 2,356 s each on 16 vCPUs (AMD EPYC, Intel Xeon).", "RPBE single point, with a search for lower electronic states, 6 runs (132 to 153 atoms): 647 to 9,205 s each on 16 vCPUs (AMD EPYC, Intel Xeon).", "rev-vdW-DF2 single point of a molecule in the DFT code, with a search for lower electronic states, 2 runs (11 to 21 atoms): 24 to 44 s each on 8 vCPUs (AMD EPYC, Intel Xeon).", "optB88-vdW single point of a molecule in the DFT code, with a search for lower electronic states, 2 runs (11 to 21 atoms): 28 to 44 s each on 8 vCPUs (AMD EPYC, Intel Xeon).", "RPBE single point of a molecule in the DFT code, with a search for lower electronic states, 2 runs (11 to 21 atoms): 17 to 25 s each on 8 vCPUs (AMD EPYC, Intel Xeon).", "rev-vdW-DF2 single points on 3 structures in the DFT code, with a search for lower electronic states (153 atoms): 3,369 s on 16 vCPUs (Intel Xeon).", "optB88-vdW single points on 3 structures in the DFT code, with a search for lower electronic states (153 atoms): 2,685 s on 16 vCPUs (AMD EPYC).", "RPBE single points on 3 structures in the DFT code, with a search for lower electronic states (153 atoms): 3,309 s on 16 vCPUs (Intel Xeon).", "rev-vdW-DF2 single points on 4 structures in the DFT code, with a search for lower electronic states, 2 runs (153 atoms): 5,654 to 8,422 s each on 16 vCPUs (Intel Xeon).", "optB88-vdW single points on 4 structures in the DFT code, with a search for lower electronic states, 2 runs (153 atoms): 4,929 to 10,307 s each on 16 vCPUs (Intel Xeon).", "RPBE single points on 4 structures in the DFT code, with a search for lower electronic states, 2 runs (153 atoms): 4,028 to 9,926 s each on 16 vCPUs (Intel Xeon).", "r²SCAN+rVV10 force constants by finite differences in the DFT code, 64 runs (132 to 153 atoms): 1,138 to 4,395 s each on 32 vCPUs (AMD EPYC, Intel Xeon).", "r²SCAN+rVV10 force constants by finite differences in the DFT code, 4 runs (153 atoms): 2,317 to 8,083 s each on 16 vCPUs (AMD EPYC, Intel Xeon).", "r²SCAN+rVV10 force constants by finite differences in the DFT code, 2 runs (11 to 21 atoms): 350 to 819 s each on 8 vCPUs (AMD EPYC, Intel Xeon)."]}